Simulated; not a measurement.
{"formula": "KBa3NpS6", "space_group": "R-3c", "property": "Mössbauer parameters", "of": {"nucleus": "237Np"}, "method": {"name": "r²SCAN+rVV10", "program": "dft", "known_error": "In our tests its isomer shifts missed 6 measured ones by 6 mm/s on average, of a range of 92."}, "notes": ["The parameters are for atoms at rest. They are calculated with harder PAW data than usual. Velocities are for the γ ray of 59.54 keV. The coupling is eQVzz, for the ground level's tabulated quadrupole moment Q of +3886 mb (Stone, IAEA, INDC(NDS)-0833, 2021).", "The isomer shift is against NpAl₂, from the density at the nucleus by a straight line that is fitted to the measured shifts of 6 sites. So few sites, of which only one is in a metal, make the known error itself unsure. The one of Np(VI) was missed by 16 mm/s when it was left out of the fit. We haven't compared this nucleus's calculated couplings with measured ones.", "Spin–orbit coupling is left out, which can move the gradients at and beside Np. In our tests it moved some heavy elements' by next to nothing, and Bi's in Bi₂Se₃ by over half.", "The gradients are those of the magnetic state, whose order, uneven filling of the orbitals or slight distortion can give a site a gradient or an asymmetry that the structure's symmetry forbids.", "The remaining notes are on the crystal's structure and ground state.", "A partly filled 5f shell has several states in r²SCAN, and a calculation can end in one that is up to 0.1 eV per atom above the lowest, with another gap and another ranking of the magnetic orders.", "The ground state's moments on neptunium are the spins alone, without the orbital moments that spin–orbit coupling brings. The real moments on neptunium, and their order, may be quite different, or they may vanish.", "r²SCAN puts the filled 5f levels of neptunium too high and the empty ones too low, so the real gap may be much wider than r²SCAN's.", "The ground state's two gaps alone don't show whether spin–orbit coupling has inverted the bands.", "With spin–orbit coupling a gap in r²SCAN+rVV10 is usually too narrow, unless the bands are inverted, so it needn't be nearer the real one than the gap without.", "r²SCAN+rVV10 can choose the wrong magnetic order, or give one to a crystal that really has none."], "values": {"sites": {"Np": {"isomer_shift_mm_per_s": -22, "quadrupole_coupling_mm_per_s": null}}}, "structure": {"cell": {"a": 12.06, "c": 15.102}, "sites": [["K", "6a", 0, 0, 0.25], ["Ba", "18e", 0.3682, 0, 0.25], ["Np", "6b", 0, 0, 0], ["S", "36f", 0.026, 0.1895, 0.4001]], "relaxed_in": "r²SCAN+rVV10", "starting_structure": "a guess, made by putting other elements into another crystal's structure, and relaxing or resizing it with learned potentials"}, "ground_state": {"method": "r²SCAN+rVV10", "program": "dft", "energy_above_hull_meV_per_atom": 1, "magnetic_order": "antiferromagnetic"}, "notes_on_the_results": {"notes": ["At Np the calculation gives a quadrupole coupling eQVzz of +13.91 mm/s, from Vzz = +7.11 along c and η = 0, with Vzz in 10²¹ V/m².", "No quadrupole coupling is given as a value, since the f shell may be partly filled, and this calculation can't be relied on for which of its orbitals are filled.", "No hyperfine field is given, since at Np it usually comes mostly from the 5f electrons' orbital moment, which needs spin–orbit coupling."]}, "run_times": {"this_property": ["r²SCAN+rVV10 single point with electric field gradients (22 atoms, 54 k-points, spin-polarised, 800 eV cutoff): 87 s on 16 vCPUs (AMD EPYC)."]}}